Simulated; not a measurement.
{"formula": "Mg2SnO4", "space_group": "Imma", "property": "point defect", "of": {"defect": "N on O's site", "site": ["O", "8i", 0.2334, 0.25, 0.0037]}, "method": {"name": "r²SCAN supercell at one k-point, searched from several starting structures in PBEsol, corrected for its size, and set against HSE06's band edges", "program": "VASP 6.6.1, with our DFT code for the band edges and the permittivity, and pydefect 0.10.1 for the correction", "known_error": "Twenty-four acceptors' levels were 0.26 eV from measured ones on average, and mostly too deep; formation energies were 0.5 eV off for Schottky and Frenkel pairs, nearly all in halides, and a like calculation of neutral oxygen vacancies was 0.8 eV off."}, "notes": ["N₂ and O₂ are taken as no richer than at 1000 K and 1 bar, and all else is at 0 K.", "The remaining notes are on the crystal's structure and ground state.", "The gap in r²SCAN is typically 20 to 30% too narrow, by our tests."], "caution": "Some of these results are doubtful; see the notes after them.", "structure": {"cell": {"a": 6.046, "b": 6.216, "c": 8.596}, "sites": [["Mg", "4c", 0.25, 0.25, 0.25], ["Mg", "4e", 0, 0.25, 0.6371], ["Sn", "4a", 0, 0, 0], ["O", "8h", 0, 0.0181, 0.2357], ["O", "8i", 0.2334, 0.25, 0.0037]], "relaxed_in": "r²SCAN", "starting_structure": "a calculated one from the Materials Project"}, "values": {"host_band_gap_eV": 4.48, "stable_charges": [1, 0, -1], "transition_levels": [{"charges": "+1/0", "above_valence_band_eV": 0.93, "below_conduction_band_eV": 3.55}, {"charges": "0/-1", "above_valence_band_eV": 2.47, "below_conduction_band_eV": 2.0}], "formation_energy_with_fermi_level_at_valence_band_top_eV": {"+1": 2.44, "0": 3.36, "-1": 5.84}, "formation_energy_with_fermi_level_in_mid_gap_eV": 3.36, "growth_for_these_energies": {"favours_the_defect": "most", "chemical_potentials_from_elements_at_0_K_eV": {"N": -1.03, "O": -2.81}, "in_equilibrium_with": ["N₂ gas at 1000 K and 1 bar", "elemental Sn", "solid MgO from the Materials Project"]}, "unpaired_electrons": {"+1": 2, "0": 1, "-1": 0}, "capture_of_a_carrier": {"charge_before": -1, "captures": "hole", "zero_phonon_line_eV": 2.47, "relaxation_energy_eV": 1.02, "mean_phonon_energy_meV": 57, "huang_rhys_factor": 17.9, "classical_barrier_to_nonradiative_capture_eV": 0.52, "emission_peak_if_radiative_eV": 1.46, "emission_width_at_300_K_eV": 0.63}}, "ground_state": {"method": "r²SCAN", "program": "our DFT code", "energy_above_hull_meV_per_atom": 10, "magnetic_order": "none"}, "notes_on_the_results": {"notes": ["Charges from +1 to −1 were calculated, in a supercell of 84 atoms whose images lie 10.5 Å apart. There, at one mean-value k-point, away from Γ, VASP relaxed ten defect structures with PBEsol, and then, with r²SCAN, the best at each charge that the defect held. A relaxation stops, often at its first step in the second functional, once it is predicted to gain under 4 meV more in the first or 8 meV in the second, and that gain is counted. One that runs out of steps may have up to 50 meV left. The size correction (after Kumagai and Oba) uses a static permittivity of 7.5 to 8.8 by axis. Of two sites it is on the one that is lowest at a charge of −1, by 0.77 eV in PBEsol. Its other charges were started only there, and on another site its levels may differ.", "Aligned by the mean electrostatic potential, HSE06's valence-band top lies 0.81 eV below r²SCAN's, and its conduction-band bottom 0.20 eV above r²SCAN's, whose gap is 3.47 eV with the supercell's settings. These values leave out spin–orbit coupling, which hardly changes the ground state's gap. Unless it is said below, a deep level stays put while those edges move, so its depth changes by that edge's shift.", "At a charge of −1, it has 2 Mg at 2.00 to 2.10 Å and 2 Sn at 2.04 Å, where O had 2 Mg at 2.02 to 2.12 Å and 2 Sn at 2.10 Å. At a charge of 0, with one unpaired electron and 74% of the atoms' spin on one N, it has 2 Mg at 2.06 to 2.33 Å and 2 Sn at 2.13 Å, where O had 2 Mg at 2.02 to 2.12 Å and 2 Sn at 2.10 Å. At a charge of +1, with two unpaired electrons and 65% of the atoms' spin on one N, it has 2 Mg at 2.09 to 2.42 Å and 2 Sn at 2.24 Å, where O had 2 Mg at 2.02 to 2.12 Å and 2 Sn at 2.10 Å.", "At a charge of −1 the defect can capture a hole from the valence-band top, which frees 2.47 eV. The atoms then move, by 1.9 amu^½ Å in mass-weighted distance, and give 1.02 eV to phonons, so the emission peaks at 1.46 eV. Of that relaxation, 0.37 eV is the correction for the cell's size, mostly for the ions' polarisation beyond it. The motion and its forces are only those within the cell. By the forces that set off that motion, the phonons' mean energy is 57 meV, and so the Huang–Rhys factor is 18. That makes the band 0.57 eV wide at half its height in the cold, and 0.63 eV at 300 K. The two states' parabolas cross 0.52 eV up, which is the classical barrier to capture without light. Any error in HSE06's gap passes into these energies. Stiff modes rule the phonons' mean energy, so the Huang–Rhys factor is a lower bound. The hole is taken from its band's edge, though by this method it first traps itself in this crystal, by 0.81 eV, which would lower the zero-phonon line by as much. In our tests in GaN, this method's emission peaks were 0.15 to 0.9 eV too low.", "By this method, the last hole at a charge of +1 is bound hardly more deeply, if at all, than one that traps itself in the perfect crystal, which gains 0.81 eV with its self-interaction avoided. So it may belong or pass to the host, and that charge may not be stable. Each charge's spin was chosen at a k-point that splits degenerate levels, and in PBEsol unless another came close there, so a higher one may be the true one. Only the nearest neighbours are listed, so longer bonds may be left out. HSE06 often makes so wide a gap too narrow, by a few tenths of an eV or, in the widest, by over 2 eV, so levels may lie further from one edge or both than is given, and one just inside the true gap may be missed. The edges' error also passes into the formation energies of charged states, and of those with a shallow or localised carrier.", "The remaining notes are on the crystal's structure and ground state.", "The crystal lies 10 meV per atom above another structure of this formula, one from Alexandria in space group P4_122."]}, "run_times": {"this_property": ["Our DFT code, r²SCAN single point (14 atoms, 4×4×4 k-mesh): 9 s on 4 vCPUs (AMD EPYC).", "Our DFT code, HSE06 single point with band energies (14 atoms, 3×3×3 k-mesh, bands at 1 k-point): 14 s on 16 vCPUs (AMD EPYC).", "Our DFT code, r²SCAN single point with band energies (14 atoms, 5×5×5 k-mesh, bands at 4 k-points): 11 s on 4 vCPUs (AMD EPYC).", "Our DFT code, r²SCAN DFPT Γ-point phonons, permittivity and Born charges with their ground state (14 atoms, 4×4×4 k-mesh, further k-points of its own for the field's response): 23 s on 16 vCPUs (AMD EPYC).", "pydefect, finite-size charge corrections, 11 runs: 2 to 4 s each on 4 vCPUs (AMD EPYC), summing to 36 s.", "Its runs, timed or not, include those on the perfect crystal, and any on an element, but not those behind its hull of competing phases."]}}